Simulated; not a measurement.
{"title": "A matched pair for the selective deposition of Mo: Mo(CO)₆, with OctSH as the inhibitor, on Mo(110) and on SiO₂", "precursor": "Mo(CO)₆ [hexacarbonylmolybdenum]", "inhibitor": "OctSH [1-octanethiol]", "co-reactant": "H₂ [hydrogen]", "series": ["Selective deposition: Mo(CO)₆ [hexacarbonylmolybdenum], after each inhibitor, on two surfaces. The first is bare Mo(110), and the second is amorphous SiO₂ with 4.1 OH per nm²"], "method": "Plane-wave PAW DFT, on periodic slabs. Learned potentials quenched any glass and proposed the poses and paths, and r²SCAN+rVV10 refined the lowest, so it gives the structures, bond lengths and charges. The other functionals' energies are single points on those structures, with hybrids only where the slab has a gap. A lower pose or path may exist, and only a few sorts of first reaction were searched. On a layer those were up to three sorts at what is left of the surface, and one attack on the inhibitor.", "known_errors": "Such calculations failed our test of whether they predict a measured selectivity. A kinetic rule, which we fixed beforehand, turned their energies into a call of growth on one surface, on the other, or with no selectivity. It was right for 22 of 50 published cases (44%), where always saying “no selectivity” is right for 25. Of the 25 selective cases it got 6 and had 3 backwards, and it called 9 of the other 25 selective. Where all the functionals agreed it was right for 19 of 38. On 24 further cases it got 11, as does that same guess. This tests the slabs, the energies and that rule together, and says nothing of any one energy's accuracy. The simpler comparisons of rates that are given here weren't tested themselves, and neither they nor the methods' agreement should be read as a forecast of whether or where a film grows. Each surface is one small, ideal patch, which is taken to stay as it is. A rate is that of the most reactive site that was found, however scarce, so a face with few such sites can seem as reactive as one with many. Steps, grain boundaries, dirt, later reactions, the precursor's decomposition in the gas and the growth of nuclei are left out, so a ratio of first steps' rates isn't a film's selectivity. This method's transition states missed our check against measurements: r²SCAN+rVV10 put 18 of 19, mostly of small molecules on silicon and metals, lower against the gas than experiments do, and was off by 0.38 eV on average (76% of their mean size, or 3.7 decades in a rate at 250 °C), and rev-vdW-DF2 by 0.30 eV (59%). A second check judged r²SCAN+rVV10's mean errors by pass marks that we fixed beforehand. Its measurements are mostly of small molecules, and its desorptions mostly of weakly bound ones, near 200 K. The 55 free-energy barriers to desorption from metals were 22% off, mostly too high, which passes, but is no better than guessing one value for all (rev-vdW-DF2 was 30% off, mostly too low, and misses). Without Au and Ag r²SCAN+rVV10's error is 32%, which would miss. The 31 on bare oxides and graphite were 18% off, which passes (rev-vdW-DF2 was 29% off, and misses). The 20 prefactors of desorption were 1.5 decades off, mostly too high, which only just passes, but is no better than guessing one value for all. The 16 free-energy barriers to a first reaction on metals were 26% off, mostly too low, which misses (rev-vdW-DF2 was 26% off, mostly too low, and misses). The 14 free-energy barriers to a layer's decomposition on metals were 51% off, mostly too high, which misses, and is no better than guessing one value for all (rev-vdW-DF2 was 50% off, and misses). The worst was four times too high, in a perfect layer that left its fragments no free site, and 3 more layers gave no value. The 10 chances that a precursor reacts at a collision were 4.2 decades off, too high in 8, which misses, and is no better than guessing one value for all (rev-vdW-DF2 was 4.0 decades off, too high in 8, and misses). About half of those references are our estimates from the dose that saturates a face, whereas the calculation is for its best site. The 12 chances that H₂ or CH₄ reacts at a collision with a metal were 1.6 decades off, too high in 12, which passes (rev-vdW-DF2 was 1.0 decades off, too high in 10, and passes). The 43 full layers' densities were 27% off, which misses. On metals the outcome was right for 42 of 43 molecules that react on heating, and 18 of 27 that leave whole, which misses. Another 5 of its slowest cases hadn't ended. No rate was checked for a precursor of Mo, Ru or Hf, on a native oxide, or for any precursor on a layer. The SiO₂ slab isn't in its lowest form. The values here count from the slab as it was prepared, unless they say otherwise.", "definitions": "Energies are electronic ones, in eV, with no zero-point term. A binding energy, a top and a reaction energy count from the surface and the molecule apart, and are negative where they lie lower. A reaction's top is its highest saddle, or what stands in for one, and its products may lie higher still. Its barrier is that top above the whole molecule's bound state, as it's given. No barrier was searched between that state and the gas or a path's start, so the desorption barrier is taken as the binding's size. A reaction's values are those of the site where its path was followed, and its product may lie lower at another. A table of the fastest reaction's rates takes each method's own fastest at each temperature. But on a layer each reaction's way in from the gas was followed too, and gives the top where it's the harder step. A layer's loss counts from the intact layer, with any co-reactant apart. It's that of one of the better-held molecules, so a weaker one may go sooner, and the last ones later. A method that has no value for it is given r²SCAN+rVV10's in the fates. Those and the uptakes are a freshly dosed layer's, before any co-reactant. A star marks what is bound to the surface, and ·H a molecule or ligand that has taken up a hydrogen.", "rates": {"about": "Rates are by transition-state theory, from each named method's energies on r²SCAN+rVV10's structures, with a value for each temperature. The spread is the range of the methods' logarithms. rev-vdW-DF2 and optB88-vdW are close kin, so their agreement shows little. Gases are ideal, with their translation, rigid rotation, symmetry number and spin. Calculated vibrations are r²SCAN+rVV10's harmonic ones, of the whole molecule and of the surface's light atoms that it engages. A small imaginary one counts as real, and any under 50 cm⁻¹ is raised to that. Estimated vibrations come from a rule of ours, which turns a gas's rigid motions into soft vibrations and is fitted to calculated ones, so their prefactors are only typical ones. On 919 calculated states, most of them outside that fit, it misses the free energy's thermal part by 12% on average (about 13-fold in a rate at 280 °C), and by far more with bulky ligands, so it's shifted to match a like calculated state where there is one. For a bulky precursor that is bonded or reacting on an insulator's layer, that shift instead comes from fits of ours to how tightly its structure is held, made on about 4,000 calculated states. With each face left out in turn, they miss those states' thermal part by 5% on average (about threefold in a rate at 250 °C). They're less sure in the most crowded states, and at a top that is no saddle. On a conductor's layer the same fits are used, and are less sure, since they were made on insulators. They're corrected there by half of their mean miss on the clean face, for that precursor or else for others. Every site is taken to cover 0.2 nm², to match the calculated one, to ignore its neighbours and to trap each molecule that strikes it while it's empty. Desorption follows from that by detailed balance. “At once” marks a constant over kT/h, about 10¹³ s⁻¹, where this theory fails and no spread is given. A reaction's rate is how fast an unreacted site is converted for good, if that were its only reaction. A product can fall back until its by-product leaves, or until a further step uses it up, which is assumed to take a second. Only the time that a site spends unreacted is counted, so a rate can exceed that step's. A reaction with no barrier, whose product lies below the bound molecule, is taken straight from the gas, with no wait as that molecule, so its rate is an upper limit. A layer's group that leaves as a molecule counts as lost only once it's in the gas. An H atom that splits off an arriving molecule on a metal is assumed not to return. The rate includes the wait for a molecule, so it can't exceed the collisions, and methods that all reach that limit may still differ on the barrier. Tunnelling, other conformers and a weakly bound molecule's free gliding are left out, so the spread isn't the whole error. These are single steps on an ideal face, and not rates of growth.", "celsius": [150, 250, 350], "pressures_Pa": {"precursor": 10, "inhibitor": 100, "co-reactant": 100}}, "surfaces": {"Mo(110)": {"is": "bare Mo(110)", "work_function_eV": {"r²SCAN+rVV10": 4.74}}, "SiO₂": {"is": "amorphous SiO₂ with 4.1 OH per nm²", "note": "This is one patch of 1.5 nm² of one glass, whose sites differ from each other and from other patches'. It has strained small rings, and hollows about 5 Å deep.", "slab's_band_edges_from_the_vacuum_eV": {"r²SCAN+rVV10": {"highest_filled": -8.15, "lowest_empty": -1.93}, "HSE06-D3(BJ)": {"highest_filled": -9.09, "lowest_empty": -1.75}}}}, "precursor_on_the_clean_surfaces": {"Mo(110)": {"cell": "1.12 nm², 64 atoms before the gas, 3×3 k-points and 540 eV", "doubts": ["Some of these results are doubtful; see the notes after them."], "whole_molecule": {"held_by": "9 bonds between its C and the face's Mo, 4 bonds between its Mo and the face's Mo and 5 bonds between its O and the face's Mo", "shortest_distances_Å": {"its C to the face's Mo": 2.02, "its Mo to the face's Mo": 2.69, "its O to the face's Mo": 2.12}, "its_most_stretched_bond": "Mo–C, by 22%", "bader_charge_of_the_bound_molecule_e": -3.18, "binding_energy_eV": {"r²SCAN+rVV10": -5.35, "rev-vdW-DF2": -4.77, "optB88-vdW": -4.51, "spread": "0.84 eV (16%)"}, "vibrations": "calculated", "desorption": {"log10_prefactor_per_second_at_250_C": 20.0, "log10_rate_constant_per_second": {"r²SCAN+rVV10": [-44.3, -32.0, -23.7], "rev-vdW-DF2": [-37.4, -26.4, -19.0], "optB88-vdW": [-34.3, -23.9, -16.9], "spread": [10.0, 8.1, 6.8]}}}, "fastest_reaction_by_r²SCAN+rVV10_at_250_C": {"equation": "Mo(CO)₆ → Mo(CO)₅* + CO*", "doubts": ["Some of these results are doubtful; see the notes after them."], "sort": "scission of its Mo–CO bond", "lengths_at_its_top_Å": {"Mo–C, parting": 2.7}, "bader_charge_of_the_gas's_atoms_at_its_end_e": -3.06, "reaction_energy_eV": {"r²SCAN+rVV10": -5.92, "rev-vdW-DF2": -5.3, "optB88-vdW": -5.03, "spread": "0.89 eV (15%)"}, "vibrations": "calculated", "log10_prefactor_per_second_at_250_C": 12.5, "notes_on_the_results": {"doubts": ["One of its bonds parts where no saddle was located, so its saddle is that of another stage.", "Its reaction energy is that of a lower form of the product, to which no way was calculated."]}}, "notes_on_the_results": {"doubts": ["The bound molecule has a bond far longer than in the gas (Mo–C, by 22%), so it's only loosely called whole."]}}, "SiO₂": {"cell": "1.45 nm², 101 atoms before the gas, 1×1 k-points and 540 eV", "whole_molecule": {"held_by": "2 hydrogen bonds between its O and the face's H", "shortest_distances_Å": {"its O to the face's H": 1.9}, "bader_charge_of_the_bound_molecule_e": 0.0, "binding_energy_eV": {"r²SCAN+rVV10": -0.76, "rev-vdW-DF2": -0.64, "optB88-vdW": -0.95, "HSE06-D3(BJ)": -0.89, "ωB97M-V": -0.78, "spread": "0.31 eV (41%)"}, "vibrations": "calculated", "desorption": {"log10_prefactor_per_second_at_250_C": 17.6, "log10_rate_constant_per_second": {"r²SCAN+rVV10": [9.9, 11.4, 12.3], "rev-vdW-DF2": [11.3, 12.5, "at once"], "optB88-vdW": [7.5, 9.5, 10.8], "HSE06-D3(BJ)": [8.3, 10.1, 11.3], "ωB97M-V": [9.6, 11.1, 12.2], "spread": [3.8, 3.0, null]}}}, "fastest_reaction_by_r²SCAN+rVV10_at_250_C": {"equation": "Mo(CO)₆ → Mo(CO)₅* + CO", "sort": "loss of its CO to the gas", "lengths_at_its_top_Å": {"Mo–C, parting": 3.02, "Mo–O, forming": 2.88}, "reaction_energy_with_the_by_product_in_the_gas_eV": {"r²SCAN+rVV10": 0.25, "rev-vdW-DF2": 0.41, "optB88-vdW": 0.06, "HSE06-D3(BJ)": 0.16, "ωB97M-V": 0.05, "spread": "0.36 eV (144%)"}, "desorption_barrier_of_the_by_product_eV": {"r²SCAN+rVV10": 0.11, "rev-vdW-DF2": 0.09, "optB88-vdW": 0.14, "HSE06-D3(BJ)": 0.12, "ωB97M-V": 0.11, "spread": "0.05 eV (45%)"}, "vibrations": "calculated", "log10_prefactor_per_second_at_250_C": 13.3}}}, "inhibitor_on_the_clean_surfaces": {"Mo(110)": {"cell": "1.54 nm², 88 atoms before the gas, 3×3 k-points and 510 eV", "whole_molecule": {"held_by": "2 bonds between its S and the face's Mo", "shortest_distances_Å": {"its S to the face's Mo": 2.42}, "bader_charge_of_the_bound_molecule_e": -0.33, "binding_energy_eV": {"r²SCAN+rVV10": -2.55, "rev-vdW-DF2": -2.26, "optB88-vdW": -2.32, "spread": "0.29 eV (11%)"}, "vibrations": "calculated", "desorption": {"log10_prefactor_per_second_at_250_C": 19.8, "log10_rate_constant_per_second": {"r²SCAN+rVV10": [-10.4, -4.6, -0.7], "rev-vdW-DF2": [-7.0, -1.8, 1.6], "optB88-vdW": [-7.7, -2.4, 1.1], "spread": [3.4, 2.8, 2.3]}}}, "fastest_reaction_by_r²SCAN+rVV10_at_250_C": {"equation": "OctSH → C₈H₁₇S* + H*, by S–H scission", "doubts": ["Some of these results are doubtful; see the notes after them."], "sort": "scission of its S–H bond", "bader_charge_of_the_gas's_atoms_at_its_end_e": -1.21, "vibrations": "calculated", "notes_on_the_results": {"doubts": ["No barrier was found on the path to its product, so its rate is an upper limit.", "On its path the molecule comes near its periodic image, so the values include that contact."]}}, "other_reactions": [{"equation": "OctSH → C₈H₁₇S* + H*, by C–H scission"}]}, "SiO₂": {"cell": "2.90 nm², 202 atoms before the gas, 1×1 k-points and 540 eV", "whole_molecule": {"held_by": "2 hydrogen bonds between its S and the face's H", "shortest_distances_Å": {"its S to the face's H": 2.22}, "bader_charge_of_the_bound_molecule_e": 0.09, "binding_energy_eV": {"r²SCAN+rVV10": -1.04, "rev-vdW-DF2": -1.0, "optB88-vdW": -1.32, "HSE06-D3(BJ)": -1.18, "ωB97M-V": -1.04, "spread": "0.32 eV (31%)"}, "vibrations": "calculated", "desorption": {"log10_prefactor_per_second_at_250_C": 18.4, "log10_rate_constant_per_second": {"r²SCAN+rVV10": [7.4, 9.5, 10.9], "rev-vdW-DF2": [7.9, 9.9, 11.3], "optB88-vdW": [4.0, 6.8, 8.6], "HSE06-D3(BJ)": [5.6, 8.1, 9.7], "ωB97M-V": [7.3, 9.4, 10.9], "spread": [3.9, 3.1, 2.7]}}}, "fastest_reaction_by_r²SCAN+rVV10_at_250_C": {"equation": "OH* + OctSH → C₈H₁₇S* + H₂O", "sort": "condensation of its S–H with the face's O–H group", "lengths_at_its_top_Å": {"S–H, parting": 1.53, "Si–O, parting": 1.91, "H–O, forming": 1.39, "Si–S, forming": 2.27}, "reaction_energy_with_the_by_product_in_the_gas_eV": {"r²SCAN+rVV10": -0.05, "rev-vdW-DF2": -0.09, "optB88-vdW": -0.36, "HSE06-D3(BJ)": -0.28, "ωB97M-V": -0.13, "spread": "0.31 eV"}, "desorption_barrier_of_the_by_product_eV": {"r²SCAN+rVV10": 0.56, "rev-vdW-DF2": 0.54, "optB88-vdW": 0.57, "HSE06-D3(BJ)": 0.55, "ωB97M-V": 0.5, "spread": "0.07 eV (12%)"}, "vibrations": "calculated", "log10_prefactor_per_second_at_250_C": 11.1}, "other_reactions": [{"equation": "OctSH → C₈H₁₇S* + H*, by S–H scission, opening one of the face's Si–O bonds", "doubts": ["Some of these results are doubtful; see the notes after them."], "notes_on_the_results": {"doubts": ["At 250 °C its product mostly falls back.", "A path with a saddle 0.32 eV lower was passed over, for its poorer product or its other stages.", "Its reaction energy is that of a lower form of the product, to which no way was calculated."]}}]}}, "inhibitor_layers": {"Mo(110)": {"form": "a layer of C₈H₁₇S from OctSH, held by S–Mo bonds (OctSH → C₈H₁₇S* + ½ H₂)", "molecules_in_the_cell": 9, "molecules_per_nm2": 5.9, "height_Å": 12.6, "bonds_to_the_face": {"S–Mo": {"for_each_molecule": 3.0, "mean_Å": 2.52}}, "share_of_the_face_hidden_from_above": 1.0, "widest_opening_from_above_Å": 0.0, "widest_opening_with_one_missing_Å": 0.4, "energy_of_adding_the_first_eV": {"r²SCAN+rVV10": -3.51, "rev-vdW-DF2": -3.21, "optB88-vdW": -3.26, "spread": "0.30 eV (9%)"}, "loss_by_heat": {"equation": "C₈H₁₇S* → C₈H₁₇* + S*", "doubts": ["Some of these results are doubtful; see the notes after them."], "reaction_energy_eV": {"r²SCAN+rVV10": 0.24, "rev-vdW-DF2": 0.18, "optB88-vdW": 0.21, "spread": "0.06 eV (25%)"}, "vibrations": "calculated and estimated", "log10_rate_of_crossing_its_top_per_molecule_per_second": {"r²SCAN+rVV10": [5.1, 6.7, 7.7], "rev-vdW-DF2": [5.6, 7.1, 8.1], "optB88-vdW": [5.8, 7.2, 8.2], "spread": [0.7, 0.5, 0.5]}, "notes_on_the_results": {"doubts": ["By r²SCAN+rVV10 at 250 °C its product mostly falls back, so its rate of crossing is an upper limit on its decomposing by this path.", "In C₈H₁₇S* → C₈H₁₇* + S* nothing was followed to the gas. Its products lie where the path ended, which may be far above their lowest places. So the molecule may decompose nearly as fast as it crosses that top.", "The layer is crowded, in that its weakest molecule gains 0.5 eV less than a lone one in r²SCAN+rVV10. Any one molecule's loss can relieve that, so a fast loss may only thin the layer."]}}, "loss_by_H₂": {"equation": "C₈H₁₇S* + H₂ → OctSH + H*", "doubts": ["Some of these results are doubtful; see the notes after them."], "note": "Its top isn't given, as no sound one was located.", "reaction_energy_with_the_by_product_in_the_gas_eV": {"r²SCAN+rVV10": 2.83, "rev-vdW-DF2": 2.64, "optB88-vdW": 3.13, "spread": "0.49 eV (17%)"}, "vibrations": "calculated", "log10_rate_per_molecule_per_second": {"r²SCAN+rVV10": [-26.6, -17.5, -11.7], "rev-vdW-DF2": [-22.2, -14.2, -9.9], "optB88-vdW": [-27.1, -18.7, -13.8], "spread": [4.9, 4.5, 3.9]}, "notes_on_the_results": {"doubts": ["Its path passes through a minimum at -1.19 eV in r²SCAN+rVV10, and its rate includes the wait there, with another state's vibrations standing in for that minimum's.", "One of its bonds parts where no saddle was located, so its saddle is that of another stage.", "This is of H₂'s binding. No bound state of the whole molecule was found.", "The layer is crowded, in that its weakest molecule gains 0.5 eV less than a lone one in r²SCAN+rVV10. Any one molecule's loss can relieve that, so a fast loss may only thin the layer."]}}}, "SiO₂": {"no_layer": "No layer was built, since by r²SCAN+rVV10 the whole molecule leaves within a second even at 100 °C, and no reaction that was found would leave a lasting product within an hour at 1 kPa and up to 400 °C."}}, "precursor_on_a_full_layer": {"Mo(110)": {"note": "These take the layer as given, though r²SCAN+rVV10 doesn't show it to stay at 150 or 250 or 350 °C.", "cell": "1.54 nm², with 322 atoms in the slab and its layer, 2×2 k-points and a cutoff of 540 eV", "whole_molecule": {"held_by": "no bond or hydrogen bond, going by distances", "shortest_distances_Å": {"its O to an inhibitor's H": 2.61}, "height_of_its_Mo_above_the_undisturbed_layer's_highest_heavy_atom_Å": 3.9, "bader_charge_of_the_bound_molecule_e": -0.07, "binding_energy_eV": {"r²SCAN+rVV10": -0.38, "rev-vdW-DF2": -0.31, "optB88-vdW": -0.49, "spread": "0.18 eV (47%)"}, "vibrations": "estimated", "desorption": {"log10_rate_constant_per_second": {"r²SCAN+rVV10": ["at once", "at once", "at once"], "rev-vdW-DF2": ["at once", "at once", "at once"], "optB88-vdW": [11.9, 12.8, "at once"]}}}}}, "precursor_on_a_layer_with_one_molecule_missing": {"Mo(110)": "Its search failed, or found no lasting reaction though the full layer's did, so no value is given."}, "comparison": {"about": "These are calculated steps on ideal slabs, and no forecast of whether or where a film grows, even where the methods agree. A rule that we built on such steps called 22 of 50 published cases of selective deposition rightly (44%), where always saying “no selectivity” gets 25. What follows comes from the same states as the rates above. The precursor's uptake is how often an empty site gains it for at least a second. Where the bound molecule stays that long, every collision is assumed to count, less any that a calculated saddle before that state turns back. Otherwise it's the collisions times the chance of its likeliest reaction that leaves its central atom there. It has a range where a product can fall back or carry that atom off, or where the whole molecule, if it ignored its neighbours, would fill most sites but leaves within a second, as the further step that uses that state up takes a second or no time. Where r²SCAN+rVV10 has a by-product leave within that second, its calculated exit is the further step, and gives no range. By our own criterion the inhibitor stays where a lone molecule takes the layer's form within 100 s at 100 Pa, and then can't return to the gas within a second. A form that loses an H to a metal, or an acidic one to a bare metallic nitride's N or a metal's adsorbed O (whose hop to the metal is assumed), stays instead unless it's over 0.2 eV uphill in free energy, with that H adsorbed or gone as H₂ at 0.1 Pa, and always where we lack the H's energy. The layer is then taken to be complete, unless heat removes one of its molecules, or takes one over the top of a scission on a metal (other than a β hydrogen's), within a second, which may only thin it, and the precursor then has no rate. Nor has it where a form that wouldn't last crosses such a top, or loses one of two fragments other than H, sooner than it returns to the gas. Otherwise, where no form stays the surface is taken to be clean, though a few molecules may still break there, and where only another form does, whose layer wasn't calculated, the precursor has no rate. A layer is full by our own cut-off on what a further molecule gains, and a missing molecule's site is as it was before the inhibitor came. Further bonds, cross-links and reactions of a molecule's leftover ligands are left out, and only a few sorts of loss were searched. A form that has given off a by-product is assumed not to return, though on a hydroxylated oxide it might, by taking a neighbouring OH's proton.", "the_inhibitor's_fate": {"Mo(110)": {"r²SCAN+rVV10": ["thins or decomposes", "thins or decomposes", "thins or decomposes"], "rev-vdW-DF2": ["thins or decomposes", "thins or decomposes", "thins or decomposes"], "optB88-vdW": ["thins or decomposes", "thins or decomposes", "thins or decomposes"]}, "SiO₂": {"r²SCAN+rVV10": ["reacts too slowly to stay", "reacts too slowly to stay", "reacts too slowly to stay"], "rev-vdW-DF2": ["reacts too slowly to stay", "reacts too slowly to stay", "reacts too slowly to stay"], "optB88-vdW": ["reacts too slowly to stay", "reacts too slowly to stay", "reacts too slowly to stay"], "HSE06-D3(BJ)": ["reacts too slowly to stay", "reacts too slowly to stay", "reacts too slowly to stay"], "ωB97M-V": ["reacts too slowly to stay", "reacts too slowly to stay", "reacts too slowly to stay"]}}, "log10_of_the_precursor's_uptake_on_Mo(110)_over_that_on_SiO₂": {"without the inhibitor": {"r²SCAN+rVV10": [9.9, 8.8, 8.1], "rev-vdW-DF2": [11.6, 10.3, 9.3], "optB88-vdW": [7.1, 6.6, 6.2], "spread": [4.5, 3.7, 3.1]}}, "at_250_C": {"the inhibitor": "By r²SCAN+rVV10, on Mo(110) the inhibitor thins or decomposes, and on SiO₂ it reacts too slowly to stay. On Mo(110) heat breaks up a better-held molecule of the layer in very roughly 10^-7 s (C₈H₁₇S* → C₈H₁₇* + S*, +0.2 eV), though its fragments may rejoin. What that leaves can differ from the calculated gap.", "without the inhibitor": "By r²SCAN+rVV10, on Mo(110) the precursor binds by 5.4 eV and stays, and is assumed to be taken up at every collision, which is an upper limit, as any barrier on its way in is left out. On Mo(110) its bound state already has a bond far longer than in the gas, and so is partly reacted. On SiO₂ the precursor is taken up by reacting (Mo(CO)₆ → Mo(CO)₅* + CO), at about 10^-5 s⁻¹. Its calculated uptake is at least tenfold faster on Mo(110) by all 3 methods."}}, "run_times": {"about": "Measured hours of all the calculations that this pair draws on, most of which other records share. A card is a GPU.", "programs": ["dft", "dft", "PET-MAD-S 1.6.0", "dft-python", "simple-dftd3 1.7"], "r²SCAN+rVV10": {"core_hours": 3505.2}, "rev-vdW-DF2": {"core_hours": 300.17}, "optB88-vdW": {"core_hours": 289.69}, "HSE06-D3(BJ)": {"core_hours": 0.05, "card_hours": 0.09}, "ωB97M-V": {"core_hours": 0.13, "card_hours": 0.26}, "searches, and other runs": {"core_hours": 1144.41, "card_hours": 0.23}}}